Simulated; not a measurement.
{"formula": "SrZn2In2", "space_group": "I4/mmm", "property": "relaxed structure and formation energy", "method": {"name": "r²SCAN", "program": "dft", "known_error": "On alloys and other crystals with few anions or none in our tests, it missed measured formation enthalpies by 0.05 eV per atom and volumes by 1.5% on average. Its competing phases and elements may have used any of our builds. Put on one zero, their energies agreed within 0.13 meV per atom in nine of ten, but about one magnetic run in fifty ended in another state."}, "notes": ["A learned potential took the relaxation's first steps, and DFT finished it. No distortion of lower symmetry was looked for, except any that an order of spins or orbitals brings, so the crystal may be unstable against one.", "The hull is built from a list of measured and predicted phases of these elements, in the same method. Most of those were relaxed by a learned potential and then loosely by DFT, which in a few left the potential's cell as it was.", "The states at the Fermi level are averaged over about 0.1 eV.", "The formation energy is relative to fcc Sr (ferromagnetic in r²SCAN, unlike the real metal; the moments lower that metal by about 8 meV per Sr atom), hcp Zn and tetragonal In.", "Our list of phases has no other structure of this formula, so none was compared."], "values": {"formation_energy_eV_per_atom": -0.393, "energy_above_hull_meV_per_atom": 24, "cohesive_energy_eV_per_atom": 2.3, "band_gap_eV": 0.0, "states_at_fermi_level_per_eV_per_atom": 0.36, "unenhanced_sommerfeld_coefficient_mJ_per_K2_per_mol_of_atoms": 0.85, "density_g_per_cm3": 6.31, "volume_Å3_per_atom": 23.56, "magnetic_order": "none", "dimensions_of_bonding": 3, "is_polar": false, "nearest_neighbours_Å": {"Zn–Zn": 2.46, "Zn–In": 2.81, "Sr–Zn": 3.41}, "neighbours": {"Sr": "8 Zn at 3.41 Å and 8 In at 3.68 Å", "Zn": "1 Zn at 2.46 Å, 4 In at 2.81 Å and 4 Sr at 3.41 Å", "In": "4 Zn at 2.81 Å, 4 In at 3.18 Å and 4 Sr at 3.68 Å [distorted cuboctahedron]"}, "lowest_mixture_of_other_formulas": [{"formula": "Sr4Zn51", "space_group": "R-3", "share_of_atoms": 0.373, "formation_energy_eV_per_atom": -0.219, "structure_is_from": "the Materials Project"}, {"formula": "SrIn2", "space_group": "P6_3/mmc", "share_of_atoms": 0.356, "formation_energy_eV_per_atom": -0.621, "structure_is_from": "the Materials Project"}, {"formula": "SrZnIn3", "space_group": "I4mm", "share_of_atoms": 0.271, "formation_energy_eV_per_atom": -0.421, "structure_is_from": "the Materials Project"}], "energy_above_that_mixture_meV_per_atom": 24}, "structure": {"cell": {"a": 4.503, "c": 11.62}, "sites": [["Sr", "2a", 0, 0, 0], ["Zn", "4e", 0, 0, 0.3942], ["In", "4d", 0, 0.5, 0.25]], "relaxed_in": "r²SCAN", "before_relaxation": {"source": "a calculated one from the Open Quantum Materials Database", "space_group": "I4/mmm", "cell": {"a": 4.518, "c": 11.823}, "sites": [["Sr", "2a", 0, 0, 0], ["Zn", "4e", 0, 0, 0.3954], ["In", "4d", 0, 0.5, 0.25]]}}, "notes_on_the_results": {"notes": ["The relaxed crystal is itself among the listed phases, one built by analogy with a form of SrHg₂In₂.", "No lower state came from starting with parallel spins."]}, "run_times": {"relaxation_and_ground_state": ["The learned potential PET-MAD, first guess at the structure, which DFT may not use (5 atoms): 12 s on 4 vCPUs (AMD EPYC).", "r²SCAN single point, 5 runs (5 atoms): from 6 s (75 k-points, spin-polarised) to 9 s (256 k-points, spin-polarised, light settings) on 4 vCPUs (AMD EPYC), summing to 40 s.", "r²SCAN relaxation (5 atoms, 400 k-points, 4 steps): 14 s on 4 vCPUs (AMD EPYC).", "r²SCAN relaxation (5 atoms, 864 k-points, 5 steps): 9 s on 16 vCPUs (AMD EPYC).", "r²SCAN single point with band energies (5 atoms, 400 k-points, bands at 172 k-points): 19 s on 4 vCPUs (AMD EPYC).", "Together these used 8.1 vCPU-minutes."]}}